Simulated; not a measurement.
{"formula": "Ag2MgSiS4", "space_group": "I-4", "property": "orbital make-up of the electronic states", "method": {"name": "r²SCAN, with Löwdin's projections of the states", "program": "our DFT code", "known_error": "In our tests on 61 crystals, our DFT code and VASP agreed within 0.05 eV on a centre and 1 point on a share nine times in ten, but another choice of orbitals often changes a share by 10 to 60% of itself, and typically moves a centre by 0.1 eV, or by 0.3 for an early metal's d and 0.7 for a metal's p."}, "notes": ["Our DFT code projects the states on free atoms' orbitals, made orthogonal by Löwdin's method, and our own script averages over energy, so counts and shares are approximate.", "A shell's centre is the mean energy of the middle 80% of its filled states, over all its element's atoms, and its marks are the means around their 10% and 90% points. Its count includes its share of the bonds, so a formally empty shell has one too.", "Energies are from the valence-band top, and states are counted down to −12 eV, or −17 for Si 3p and S 3p. A shell may have gaps between its marks, so its centre is a mean and needn't be a level. Weight in a distant band can pull a mark far out, and the centre too.", "The shares of the highest filled and the lowest empty state are means over any states that are degenerate with them. Those within 0.3 eV can differ, since a flatter band nearby can outweigh that state.", "The remaining notes are on the crystal's structure and ground state.", "r²SCAN puts Cu's and Ag's filled d levels too high, so such a compound's gap is typically 0.6 to 1.1 eV too narrow, and can close."], "caution": "Some of these results are doubtful; see the notes after them.", "values": {"filled_shells": {"Ag 4d": {"electrons_per_atom": 9.9, "centre_eV": -2.81, "lower_mark_eV": -4.1, "upper_mark_eV": -1.0}, "Si 3p": {"electrons_per_atom": 2.2, "centre_eV": null, "lower_mark_eV": null, "upper_mark_eV": -2.7}, "S 3p": {"electrons_per_atom": 5.0, "centre_eV": -2.97, "lower_mark_eV": -5.5, "upper_mark_eV": -0.6}}, "shares_within_0.3_eV_of_the_valence_band_top_percent": {"S 3p": 65, "Ag 4d": 30, "Si 3p": 1, "the rest": 4}, "shares_within_0.3_eV_of_the_conduction_band_bottom_percent": {"S 3p": 6, "Ag 4d": 1, "the rest": 93}, "shares_of_the_highest_filled_state_percent": {"S 3p": 68, "Ag 4d": 29, "the rest": 3}, "shares_of_the_lowest_empty_state_percent": {"S 3p": 2, "Ag 4d": 1, "the rest": 97}}, "structure": {"cell": {"a": 5.713, "c": 10.619}, "sites": [["Ag", "2a", 0, 0, 0], ["Ag", "2c", 0, 0.5, 0.25], ["Mg", "2b", 0, 0, 0.5], ["Si", "2d", 0, 0.5, 0.75], ["S", "8g", 0.2089, 0.276, 0.6348]], "relaxed_in": "r²SCAN", "starting_structure": "a calculated one from the Alexandria database"}, "ground_state": {"method": "r²SCAN", "program": "our DFT code", "energy_above_hull_meV_per_atom": 6, "magnetic_order": "none"}, "notes_on_the_results": {"notes": ["Part of Si 3p lies far down, among the s bands, which pull its lower mark down to −13.0 eV, and can pull its centre too, which comes out at −7.26 eV, so neither is given as a value.", "The rest of the states lies in shells that aren't named, such as most elements' outer s, or in no orbital, as between the atoms. At the conduction-band bottom it is so large that the named shells are a poor description. Most metals' empty p shells aren't projected on, so their neighbours' counts and shares take in part of that weight."]}, "run_times": {"this_property": ["Our DFT code, r²SCAN single point with density of states (8 atoms, 5×5×5 k-mesh, 11×11×11 k-mesh for the density of states): 13 s on 16 vCPUs (Intel Xeon)."]}}